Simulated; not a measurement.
{"formula": "CuTaO3", "space_group": "C2/m", "property": "infrared spectrum", "method": {"name": "r²SCAN, from the harmonic vibrations at Γ and the Born charges", "program": "dft", "known_error": "In our tests of r²SCAN on 200 measured infrared and Raman lines of 41 crystals, half of the frequencies were within 1.6% and nine in ten within 7%, soft ones worst, but no intensity was compared with a measurement."}, "notes": ["By symmetry, the optical modes are 16Ag + 14Bg, seen in Raman spectra alone; and 11Au + 16Bu, seen in infrared spectra alone.", "Only a few kinds of bond are examined in naming a mode's motion, so it may also stretch others.", "The lines are at their harmonic, transverse frequencies. Stability away from Γ wasn't calculated. Intensities are areas, averaged over directions and for a mole of the formula as it's written. A relative one has the largest as 100, and is null where symmetry forbids the line. Brackets give the direction of the field that is absorbed. Only the main shares of the kinetic energy are given.", "The values leave out spin–orbit coupling.", "The remaining notes are on the crystal's structure and ground state.", "r²SCAN binds monovalent Cu in oxides too weakly against divalent Cu and the metal, by about 0.1 eV for each Cu atom in our test against measurement. So it makes Cu₂O unstable against CuO and Cu, though the real one is stable.", "r²SCAN puts Cu's and Ag's filled d levels too high, so such a compound's gap is typically 0.8 to 1.5 eV too narrow, and can close."], "caution": "The crystal's structure or ground state is in some doubt; see the notes after the results.", "values": {"infrared_active_lines": 27, "strongest_line_cm-1": 796, "its_intensity_km_per_mol": 1073, "total_intensity_km_per_mol": 5637, "highest_polar_longitudinal_frequency_cm-1": 955, "lines": [{"frequency_cm-1": 44, "symmetry": "Bg", "relative_intensity": null, "raman_active": true, "kinetic_energy": "Ta 81%"}, {"frequency_cm-1": 77, "symmetry": "Bg", "relative_intensity": null, "raman_active": true, "kinetic_energy": "Cu 78%, O 17%"}, {"frequency_cm-1": 83, "symmetry": "Au (∥ b)", "relative_intensity": 0, "raman_active": false, "kinetic_energy": "Cu 92%"}, {"frequency_cm-1": 91, "symmetry": "Ag", "relative_intensity": null, "raman_active": true, "kinetic_energy": "Cu 62%, Ta 32%"}, {"frequency_cm-1": 92, "symmetry": "Au (∥ b)", "relative_intensity": 0, "raman_active": false, "kinetic_energy": "Cu 69%, Ta 21%"}, {"frequency_cm-1": 95, "symmetry": "Bu (⊥ b)", "relative_intensity": 0, "raman_active": false, "kinetic_energy": "Cu 99%"}, {"frequency_cm-1": 95, "symmetry": "Bg", "relative_intensity": null, "raman_active": true, "kinetic_energy": "Cu 85%"}, {"frequency_cm-1": 103, "symmetry": "Bu (⊥ b)", "relative_intensity": 0, "raman_active": false, "kinetic_energy": "Cu 76%, Ta 21%"}, {"frequency_cm-1": 105, "symmetry": "Ag", "relative_intensity": null, "raman_active": true, "kinetic_energy": "Ta 61%, Cu 31%"}, {"frequency_cm-1": 110, "symmetry": "Ag", "relative_intensity": null, "raman_active": true, "kinetic_energy": "Ta 57%, Cu 33%"}, {"frequency_cm-1": 116, "symmetry": "Bg", "relative_intensity": null, "raman_active": true, "kinetic_energy": "Ta 55%, Cu 30%, O 15%"}, {"frequency_cm-1": 127, "symmetry": "Ag", "relative_intensity": null, "raman_active": true, "kinetic_energy": "Cu 87%"}, {"frequency_cm-1": 128, "symmetry": "Bu (⊥ b)", "relative_intensity": 2, "raman_active": false, "kinetic_energy": "Ta 77%"}, {"frequency_cm-1": 133, "symmetry": "Bg", "relative_intensity": null, "raman_active": true, "kinetic_energy": "O 74%"}, {"frequency_cm-1": 164, "symmetry": "Au (∥ b)", "relative_intensity": 0, "raman_active": false, "kinetic_energy": "O 78%"}, {"frequency_cm-1": 165, "symmetry": "Bu (⊥ b)", "relative_intensity": 1, "raman_active": false, "kinetic_energy": "Cu 57%, O 38%"}, {"frequency_cm-1": 165, "symmetry": "Bg", "relative_intensity": null, "raman_active": true, "kinetic_energy": "O 69%, Ta 17%"}, {"frequency_cm-1": 168, "symmetry": "Ag", "relative_intensity": null, "raman_active": true, "kinetic_energy": "Cu 46%, O 37%, Ta 18%"}, {"frequency_cm-1": 189, "symmetry": "Bg", "relative_intensity": null, "raman_active": true, "kinetic_energy": "O 52%, Cu 25%, Ta 23%"}, {"frequency_cm-1": 212, "symmetry": "Bu (⊥ b)", "relative_intensity": 22, "raman_active": false, "kinetic_energy": "Ta 60%, O 36%"}, {"frequency_cm-1": 225, "symmetry": "Au (∥ b)", "relative_intensity": 1, "raman_active": false, "kinetic_energy": "Ta 83%, O 16%"}, {"frequency_cm-1": 225, "symmetry": "Bu (⊥ b)", "relative_intensity": 4, "raman_active": false, "kinetic_energy": "Cu 41%, Ta 37%, O 22%"}, {"frequency_cm-1": 236, "symmetry": "Bg", "relative_intensity": null, "raman_active": true, "kinetic_energy": "Ta 65%, O 30%"}, {"frequency_cm-1": 239, "symmetry": "Au (∥ b)", "relative_intensity": 9, "raman_active": false, "kinetic_energy": "O 92%"}, {"frequency_cm-1": 249, "symmetry": "Ag", "relative_intensity": null, "raman_active": true, "kinetic_energy": "Ta 92%"}, {"frequency_cm-1": 259, "symmetry": "Au (∥ b)", "relative_intensity": 0, "raman_active": false, "kinetic_energy": "O 99%"}, {"frequency_cm-1": 264, "symmetry": "Bu (⊥ b)", "relative_intensity": 6, "raman_active": false, "kinetic_energy": "O 92%"}, {"frequency_cm-1": 269, "symmetry": "Ag", "relative_intensity": null, "raman_active": true, "kinetic_energy": "O 89%"}, {"frequency_cm-1": 271, "symmetry": "Bg", "relative_intensity": null, "raman_active": true, "kinetic_energy": "O 86%"}, {"frequency_cm-1": 286, "symmetry": "Bu (⊥ b)", "relative_intensity": 5, "raman_active": false, "kinetic_energy": "O 60%, Ta 35%"}, {"frequency_cm-1": 299, "symmetry": "Au (∥ b)", "relative_intensity": 41, "raman_active": false, "kinetic_energy": "O 88%"}, {"frequency_cm-1": 322, "symmetry": "Ag", "relative_intensity": null, "raman_active": true, "kinetic_energy": "O 93%"}, {"frequency_cm-1": 355, "symmetry": "Bu (⊥ b)", "relative_intensity": 27, "raman_active": false, "kinetic_energy": "O 77%"}, {"frequency_cm-1": 363, "symmetry": "Ag", "relative_intensity": null, "raman_active": true, "kinetic_energy": "O 99%"}, {"frequency_cm-1": 369, "symmetry": "Bg", "relative_intensity": null, "raman_active": true, "kinetic_energy": "O 64%, Ta 19%, Cu 17%"}, {"frequency_cm-1": 415, "symmetry": "Bu (⊥ b)", "relative_intensity": 3, "raman_active": false, "kinetic_energy": "O 93%"}, {"frequency_cm-1": 422, "symmetry": "Bg", "relative_intensity": null, "raman_active": true, "kinetic_energy": "O 94%", "motion": "stretches Ta–O"}, {"frequency_cm-1": 428, "symmetry": "Ag", "relative_intensity": null, "raman_active": true, "kinetic_energy": "O 99%"}, {"frequency_cm-1": 437, "symmetry": "Au (∥ b)", "relative_intensity": 35, "raman_active": false, "kinetic_energy": "O 98%", "motion": "stretches Ta–O"}, {"frequency_cm-1": 468, "symmetry": "Bu (⊥ b)", "relative_intensity": 17, "raman_active": false, "kinetic_energy": "O 71%, Cu 20%"}, {"frequency_cm-1": 482, "symmetry": "Bg", "relative_intensity": null, "raman_active": true, "kinetic_energy": "O 97%", "motion": "stretches Ta–O"}, {"frequency_cm-1": 486, "symmetry": "Ag", "relative_intensity": null, "raman_active": true, "kinetic_energy": "O 70%, Cu 23%"}, {"frequency_cm-1": 499, "symmetry": "Bu (⊥ b)", "relative_intensity": 68, "raman_active": false, "kinetic_energy": "O 96%", "motion": "stretches Ta–O"}, {"frequency_cm-1": 522, "symmetry": "Au (∥ b)", "relative_intensity": 26, "raman_active": false, "kinetic_energy": "O 99%", "motion": "stretches Ta–O"}, {"frequency_cm-1": 524, "symmetry": "Ag", "relative_intensity": null, "raman_active": true, "kinetic_energy": "O 97%", "motion": "stretches Ta–O"}, {"frequency_cm-1": 591, "symmetry": "Bu (⊥ b)", "relative_intensity": 52, "raman_active": false, "kinetic_energy": "O 82%, Cu 15%", "motion": "stretches Cu–O"}, {"frequency_cm-1": 600, "symmetry": "Au (∥ b)", "relative_intensity": 27, "raman_active": false, "kinetic_energy": "O 99%", "motion": "stretches Ta–O and Cu–O"}, {"frequency_cm-1": 609, "symmetry": "Bg", "relative_intensity": null, "raman_active": true, "kinetic_energy": "O 90%", "motion": "stretches Cu–O and Ta–O"}, {"frequency_cm-1": 610, "symmetry": "Ag", "relative_intensity": null, "raman_active": true, "kinetic_energy": "O 97%", "motion": "stretches Ta–O and Cu–O"}, {"frequency_cm-1": 662, "symmetry": "Bu (⊥ b)", "relative_intensity": 0, "raman_active": false, "kinetic_energy": "O 90%", "motion": "stretches Cu–O"}, {"frequency_cm-1": 678, "symmetry": "Bg", "relative_intensity": null, "raman_active": true, "kinetic_energy": "O 97%", "motion": "stretches Ta–O"}, {"frequency_cm-1": 698, "symmetry": "Ag", "relative_intensity": null, "raman_active": true, "kinetic_energy": "O 93%", "motion": "stretches Cu–O"}, {"frequency_cm-1": 796, "symmetry": "Bu (⊥ b)", "relative_intensity": 100, "raman_active": false, "kinetic_energy": "O 94%", "motion": "stretches Ta–O"}, {"frequency_cm-1": 854, "symmetry": "Ag", "relative_intensity": null, "raman_active": true, "kinetic_energy": "O 94%", "motion": "stretches Ta–O"}, {"frequency_cm-1": 856, "symmetry": "Au (∥ b)", "relative_intensity": 54, "raman_active": false, "kinetic_energy": "O 100%", "motion": "stretches Ta–O"}, {"frequency_cm-1": 907, "symmetry": "Bu (⊥ b)", "relative_intensity": 23, "raman_active": false, "kinetic_energy": "O 97%", "motion": "stretches Ta–O"}, {"frequency_cm-1": 924, "symmetry": "Ag", "relative_intensity": null, "raman_active": true, "kinetic_energy": "O 99%", "motion": "stretches Ta–O"}]}, "structure": {"cell": {"a": 9.523, "b": 8.534, "c": 6.762, "beta": 90.21}, "sites": [["Cu", "4g", 0, 0.1542, 0], ["Cu", "4i", 0.2187, 0, 0.2034], ["Ta", "4h", 0, 0.2005, 0.5], ["Ta", "4i", 0.252, 0, 0.7294], ["O", "4i", 0.1287, 0, 0.4431], ["O", "4i", 0.3185, 0, 0.9793], ["O", "8j", 0.0958, 0.1631, 0.7588], ["O", "8j", 0.1312, 0.3386, 0.3915]], "relaxed_in": "r²SCAN", "starting_structure": "a calculated one from the Materials Project"}, "ground_state": {"method": "r²SCAN", "program": "dft", "energy_above_hull_meV_per_atom": 42, "magnetic_order": "none"}, "notes_on_the_results": {"notes": ["The Born charges, as means over directions and each element's atoms, are 0.78 for Cu, 6.45 for Ta and −2.41 for O. A line's dipole needn't follow from the mean Born charges, since their principal values run from 0.46 to 1.25 for Cu and from −6.86 to −0.88 for O.", "The remaining notes are on the crystal's structure and ground state.", "Learned potentials relaxed some other structures of this formula and put them higher, and DFT didn't calculate them, so one may still be lower."]}, "run_times": {"this_property": ["r²SCAN DFPT Γ-point phonons, permittivity and Born charges with their ground state (20 atoms, 60 k-points, further k-points of its own for the field's response): 56 s on 16 vCPUs (AMD EPYC)."]}}